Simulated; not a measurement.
{"formula": "KTiS2", "space_group": "R-3m", "property": "orbital make-up of the electronic states", "method": {"name": "r²SCAN, with Löwdin's projections of the states", "program": "our DFT code", "known_error": "In our tests on 61 crystals, our DFT code and VASP agreed within 0.05 eV on a centre and 1 point on a share nine times in ten, but another choice of orbitals often changes a share by 10 to 60% of itself, and typically moves a centre by 0.1 eV, or by 0.3 for an early metal's d and 0.7 for a metal's p."}, "notes": ["Our DFT code projects the states on free atoms' orbitals, made orthogonal by Löwdin's method, and our own script averages over energy, so counts and shares are approximate.", "A shell's centre is the mean energy of the middle 80% of its filled states, over all its element's atoms, and its marks are the means around their 10% and 90% points. Its count includes its share of the bonds, so a formally empty shell has one too.", "Energies are from the Fermi level, and states are counted down to −17 eV. A shell may have gaps between its marks, so its centre is a mean and needn't be a level. Weight in a distant band can pull a mark far out, and the centre too.", "Densities of states are of both spins, and are converged to about 5%, except beside narrow peaks and in dips. Those at the Fermi level are averaged over about 0.1 eV, so beside a steep edge they take in its tail.", "The empty d shell of K isn't projected on, though those of Ca, Sr and Ba are. So the other atoms' figures take in part of that weight, and can read up to about a fifth higher than they would beside one of those three.", "The rest of the states lies in shells that aren't named, such as most elements' outer s, or in no orbital, as between the atoms. Most metals' empty p shells aren't projected on, so their neighbours' counts and shares take in part of that weight.", "The remaining notes are on the crystal's structure and ground state.", "Without a U, r²SCAN can turn an insulating sulfide or selenide with moments into a metal, as r²SCAN did GaV₄S₈ in our tests, though most such metals had no gap in HSE06 either.", "r²SCAN can give a metal moments that are too large, or that the real one lacks, and can choose the wrong order."], "caution": "The crystal's structure or ground state is in some doubt; see the notes after the results.", "values": {"filled_shells": {"K 3p": {"electrons_per_atom": 6.0, "centre_eV": -15.24, "lower_mark_eV": -15.6, "upper_mark_eV": -14.7}, "Ti 3d": {"electrons_per_atom": 2.6, "centre_eV": -2.93, "lower_mark_eV": null, "upper_mark_eV": -0.2}, "S 3p": {"electrons_per_atom": 4.9, "centre_eV": -3.89, "lower_mark_eV": -5.3, "upper_mark_eV": -2.5}}, "states_at_the_fermi_level_per_eV_per_atom": 0.29, "mean_states_per_eV_per_atom_in_ranges_from_the_fermi_level": {"−1.5 to 0 eV": 0.17, "−0.3 to 0 eV": 0.35, "0 to 0.3 eV": 0.31, "0 to 1.5 eV": 0.58}, "shares_at_the_fermi_level_percent": {"Ti 3d": 83, "S 3p": 13, "the rest": 3}, "states_at_the_fermi_level_per_eV_per_atom_of_its_element": {"Ti 3d": 0.97, "S 3p": 0.078}}, "structure": {"cell": {"a": 3.655, "c": 21.752}, "sites": [["K", "3a", 0, 0, 0], ["Ti", "3b", 0, 0, 0.5], ["S", "6c", 0, 0, 0.2296]], "relaxed_in": "r²SCAN", "starting_structure": "a calculated one from the Materials Project"}, "ground_state": {"method": "r²SCAN", "program": "our DFT code", "energy_above_hull_meV_per_atom": 34, "magnetic_order": "antiferromagnetic", "kind_of_order_is_decided_in_this_method": false}, "notes_on_the_results": {"notes": ["Part of Ti 3d lies far down, among the s bands, which pull its lower mark down to −7.4 eV, so that isn't given as a value.", "Within 1.5 eV of the Fermi level the density of states, per eV and atom and averaged over about 0.1 eV, is highest (1.07) at +0.75 eV. It stays above half of that from +0.28 to +0.97 eV. Unaveraged, it is under 0.002, as in a gap or a very light band, from about −1.62 to −0.77 eV.", "The remaining notes are on the crystal's structure and ground state.", "The magnetic order is undecided, since the lowest states are too close to rank with confidence.", "The Ti ions lie on a symmetry axis and, by a rough count from the net moment, may have their d level partly filled, and no run started from a Jahn–Teller distortion that alternates from ion to ion. So r²SCAN could have missed a gap that needs such a distortion, or an order of the orbitals or charges."]}, "run_times": {"this_property": ["Our DFT code, r²SCAN single point with density of states (8 atoms, 11×11×11 k-mesh, 21×21×21 k-mesh for the density of states, spin-polarised): 65 s on 16 vCPUs (AMD EPYC)."]}}